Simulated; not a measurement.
{"property": "XPS core-level shifts at a defect", "host": "germanium", "formula": "Ge", "space_group": "Fd-3m", "defect": "C on a site of Ge next to Sb on a site of Ge", "symbol": "C_Ge–Sb_Ge(+1)", "charge": 1, "series": ["Core-level shifts of C in germanium", "Core-level shifts of Sb in germanium", "Core-level shifts of the host's atoms around a guest on a site of Ge next to Sb on a site of Ge in germanium"], "method": "Every value is calculated by DFT, and not measured, in the plane-wave PAW program VASP 6.6.1. The cell has 216 sites, on the measured lattice (at 298 K, doi:10.1107/S0021889875010965), with one mean-value k-point, a cutoff of 410 eV, a finer grid for the density than usual and the PAW files C, Ge_GW and Sb_d_GW. The Ge that gets a hole has Ge_d_GW instead, whose d shell is in the valence, both with the hole and without, but not in the relaxation or the table of atoms. The start is the lowest state of this charge in an earlier search of many sites, shapes and spins, in r²SCAN and HSE06. Its relaxation is in the meta-GGA r²SCAN, as a closed shell. That state's bonds, charges and core levels are used to choose at most three atoms, within 5.5 Å of the defect. On that structure, r²SCAN, the screened hybrid HSE06 and the GGA PBEsol give each one's binding energy as the difference of two total energies (ΔSCF), without and with a whole core hole. Its electron leaves the cell, the valence electrons relax, and the atoms and the other core electrons are held. The hole has no spin, and there is no spin–orbit coupling. Such an energy holds a constant of the PAW file, so only its shift is given, from a reference in the same supercell. Our own code aligns each cell with the perfect one by its far atoms' core levels, and takes out the potential of a charged defect's images, as Kumagai and Oba's point charges (Phys. Rev. B 89, 195205) in the crystal's calculated static permittivity. Bader charges are from critic2, with the smooth valence density summed in the whole density's basins, so they can differ from all-electron ones. The warm-ups start from neutral atoms' density, which in a charged cell draws a harmless warning from VASP's mixer (BRMIX).", "definitions": "A positive shift is to a higher binding energy. It's that between two peaks of one sample, with one Fermi level, in the limit of few defects. A defect that moves the Fermi level also moves all the peaks together, which isn't counted. A charged defect's own potential is counted, with no screening by free carriers or by a nearby defect of the other sign. The initial-state part is from the Kohn–Sham core level in the ground state, and the screening part is the rest, which is negative where the electrons screen the hole better than at the reference. The final state is the one that an SCF with a closed shell reached, and there are no satellites, widths or intensities. Few atoms lie beside a dilute defect, so a shift doesn't show that its peak could be seen. A small v is a vacancy.", "lab_check": "This method missed its lab check, whose mark was a mean miss of 25%. On 36 shifts of a host's atom with one or two known bonds changed, r²SCAN's mean miss was 0.63 eV, or 56% of the measured shifts' mean size (59% in HSE06 and 52% in PBEsol). Of the 34 that were measured at 0.3 eV or more, it gave 33 the right sign and 1 almost no shift, but it gave the smaller shift of Si–H in silicon the wrong sign. All are lines of O, C, Si, Ge or As, so no metal's line was checked, and none was measured at a lone defect in a bulk crystal. They are of the same bond at a surface, at an interface or in a film, where its strain, screening and charge differ. Our shift was too large in 13 of the 14 where our defect was charged (mostly O–H), and too small in 15 of the 22 where it was neutral. On 6 shifts between two forms of a guest, mostly in heavily doped or implanted samples, r²SCAN's mean miss was 2.55 eV (89%), with every sign right. Most of that miss is from two shifts in SiO₂ between forms of opposite charge, which it made about 2.5 times too large.", "known_error": "In our tests in r²SCAN, a cell about twice as large moved 35 shifts at 16 charged defects by a mean 0.02 eV (1.5% of their mean size) and at most 0.08, and 12 shifts at 6 neutral ones by a mean 0.04 eV (6%) and at most 0.15, at a deep defect in silicon. A cutoff of 600 eV with harder PAW files for the light elements moved 20 shifts by a mean 0.01 eV (0.7%). Like atoms' core levels in the perfect cells differ by up to 0.04 eV, and mostly by under 0.01, so a shift of under 0.1 eV means little. Searching 61 defects again, with three times the random moves, found a lower state at 7 of their 183 stable charges (4%).", "notes": ["With one k-point, atoms that should be alike beside a deep defect in silicon can differ in their places and shifts, and the most shifted of them is the one given. This host's narrow gap probably gives it the same error."], "lines": [{"line": "C 1s", "atom": "C1", "which": "the defect's own C", "neighbours_in_r²SCAN": "3 Ge at 2.10 Å and 1 Sb at 2.27 Å", "Bader_charge_in_r²SCAN_e": -1.15, "against": "the line of C_Ge(0) in the same crystal", "note": "With the hole the lowest empty level lies only 0.09 eV in PBEsol above the highest filled one, at this k-point, and the far atoms feel only part of the charge that they do of a hole in the perfect crystal (58% in PBEsol). So some charge may have fallen towards that hole, or another final state may lie close by, and this shift is less sure. With the hole in the reference the lowest empty level lies only 0.19 eV in PBEsol above the highest filled one, at this k-point, and the far atoms feel only part of the charge that they do of a hole in the perfect crystal (74% in PBEsol). So some charge may have fallen towards that hole, or another final state may lie close by, and this shift is less sure.", "shift_eV": {"r²SCAN": 0.35, "HSE06": 0.38, "PBEsol": 0.32}, "agreement_between_methods": "The three methods agree on the sign. They span 0.06 eV, or 17% of their mean size.", "parts_in_r²SCAN_eV": {"initial_state": 0.4, "screening": -0.05}, "alignment_and_images_included_in_r²SCAN_eV": 0.17, "reference_sites_in_r²SCAN": [{"neighbours": "4 Ge at 2.10 Å", "Bader_charge_e": -1.15}]}, {"line": "Sb 3d", "atom": "Sb2", "which": "the defect's own Sb", "neighbours_in_r²SCAN": "1 C at 2.27 Å and 3 Ge at 2.67 Å", "Bader_charge_in_r²SCAN_e": 0.33, "against": "the line of Sb_Ge(+1) in the same crystal", "note": "With the hole the lowest empty level lies only 0.20 eV in PBEsol above the highest filled one, at this k-point. So some charge may have fallen towards that hole, or another final state may lie close by, and this shift is less sure.", "shift_eV": {"r²SCAN": 0.27, "HSE06": 0.31, "PBEsol": 0.25}, "agreement_between_methods": "The three methods agree on the sign. They span 0.06 eV, or 22% of their mean size.", "parts_in_r²SCAN_eV": {"initial_state": 0.29, "screening": -0.02}, "alignment_and_images_included_in_r²SCAN_eV": -0.03, "reference_sites_in_r²SCAN": [{"neighbours": "4 Ge at 2.62 to 2.63 Å", "Bader_charge_e": -0.01}]}, {"line": "Ge 2p", "atom": "Ge3", "which": "the Ge whose bonds the defect changes most, or one of several such, which is on or near a site of its own, 2.1 Å from the nearest part of the defect", "neighbours_in_r²SCAN": "1 C at 2.10 Å and 3 Ge at 2.49 to 2.50 Å", "Bader_charge_in_r²SCAN_e": 0.33, "against": "the line of Ge in the perfect crystal", "shift_eV": {"r²SCAN": 0.56, "HSE06": 0.58}, "no_value": {"PBEsol": "With the core hole, holes spilt into the valence band."}, "agreement_between_methods": "The two methods agree on the sign. They span 0.02 eV, or 4% of their mean size.", "parts_in_r²SCAN_eV": {"initial_state": 0.49, "screening": 0.07}, "alignment_and_images_included_in_r²SCAN_eV": 0.14, "reference_sites_in_r²SCAN": [{"neighbours": "4 Ge at 2.45 Å", "Bader_charge_e": 0.0}]}], "structure_in_r²SCAN": {"shape": "One C lies on a 4-fold site of Ge, with 3 Ge at 2.10 Å and 1 Sb at 2.27 Å. One Sb lies 0.31 Å from a 4-fold site of Ge, with 1 C at 2.27 Å and 3 Ge at 2.67 Å. Those two atoms are 2.27 Å apart.", "largest_force_eV_per_Å": 0.02, "triplet_above_the_closed_shell_at_this_structure_and_k_point_eV": 0.64, "references": {"C_Ge(0)": "One C lies on a 4-fold site of Ge, with 4 Ge at 2.10 Å.", "Sb_Ge(+1)": "One Sb lies on a 4-fold site of Ge, with 4 Ge at 2.62 to 2.63 Å."}, "primitive_cell_Å": ["0.0000 2.8289 -2.8289", "-2.8285 -2.8288 0.0000", "0.0000 2.8289 2.8289"], "supercell_matrix": [[3, 6, 3], [3, 0, 3], [3, 0, -3]], "nearest_image_Å": 17}, "run_times": ["r²SCAN relaxation in VASP, with core levels and a triplet's single point, 3 runs (216 atoms): 1,327 to 1,957 s each on 16 vCPUs (AMD EPYC, Intel Xeon).", "r²SCAN relaxation of the perfect cell in VASP, with core levels (216 atoms): 403 s on 16 vCPUs (AMD EPYC).", "r²SCAN single point in VASP, and its Bader charges in critic2, 4 runs (216 atoms): 751 to 1,364 s each on 16 vCPUs (AMD EPYC, Intel Xeon).", "r²SCAN single points without a core hole and with each, in VASP, from a semilocal warm-up, 5 runs (216 atoms): 804 to 3,540 s each on 16 vCPUs (AMD EPYC, Intel Xeon).", "HSE06 single point without a core hole, in VASP, from a semilocal warm-up, 6 runs (216 atoms): 1,335 to 2,707 s each on 16 vCPUs (AMD EPYC, Intel Xeon).", "HSE06 single point with a core hole, in VASP, from a semilocal warm-up, 6 runs (216 atoms): 1,995 to 2,755 s each on 16 vCPUs (AMD EPYC).", "PBEsol single points without a core hole and with each, in VASP, from a semilocal warm-up, 5 runs (216 atoms): 379 to 886 s each on 16 vCPUs (AMD EPYC, Intel Xeon).", "PBEsol single point without a core hole, in VASP, from a semilocal warm-up (216 atoms): 180 s on 16 vCPUs (AMD EPYC)."]}